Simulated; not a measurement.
{"material": "amorphous Si₆₇Ca₃₃ oxynitride with 59% N", "family": "silicate glasses and oxynitrides", "design": {"base": "Si", "second": "Ca", "second_percent": 33, "third": null, "third_percent": 0, "fourth": null, "fourth_percent": 0, "nitrogen": 59}, "nominal_atomic_percent": {"Ca": 14.41, "N": 33.23, "O": 23.09, "Si": 29.26}, "method": "One cell of this glass, which learned potentials quenched from the melt and DFT then relaxed. One cell's values scatter about the glass's. Springs kept the hot anions from pairing. So fast a quench leaves more disorder than a real glass has, and the composition may really crystallise or unmix. VASP then calculated the cells in r²SCAN+rVV10 at one k-point, without spin. A cell counts as relaxed if no force is over 0.15 eV/Å. A learned potential proposes how the ions follow a strain or a field, and directions in which it slides are pinned. That can leave one cell's modulus a fifth too high. The moduli are Voigt's averages, an upper bound. Neighbours are counted within 1.32 times the cation's usual distance to its three nearest anions, and their means are over the cations. The mean bond length averages each kind of bond's median. The formation energy is from the elements' crystals and molecules, whose runs had their own cutoff and k-meshes, with no correction. The electrons' responses are plain r²SCAN's. The spectrum is of independent electrons on a finer mesh, with the empty bands raised by HSE06's shift. Tauc's line is fitted where α is 30,000 to 200,000 per cm, and no gap is given where it ends well below the cells' lowest transitions. The index is at 633 nm, from ε∞ in a finite field, with that spectrum's dispersion.", "check_against_measurements": {"summary": "Against measurements on dense films and bulk glasses of oxides and oxynitrides, this method's mean error, and its root-mean-square error in a change, were: density 1% low and 5% (45 cases); Young's modulus 18% low and 21% (29 cases); index 1% high and 3% (34 cases); dielectric constant κ 3% low and 37% (76 cases); Tauc gap 13% low and 23% (31 cases, and 1 with no value). Over amorphous materials of all sorts, they were 1% high and 2% for 50 bond lengths, and 1% high and 13% for 53 coordination numbers. No formation energy or thermal conductivity was compared.", "properties": {"density": {"bar": "met", "least_change_taken_as_resolved": "12%"}, "Young's modulus": {"bar": "missed, with an error in a change of 21% (23% among films), against a bar of 11% and 64% for predicting no change", "least_change_taken_as_resolved": "26%"}, "refractive index": {"bar": "missed, with an error in a change of 4.1% among films, against a bar of 3.5% and 19% for predicting no change", "least_change_taken_as_resolved": "7%"}, "dielectric constant κ": {"bar": "missed, with an error in a change of 37% (45% among films), against a bar of 15% and 90% for predicting no change", "least_change_taken_as_resolved": "45%"}, "Tauc gap": {"bar": "missed, with an error in a change of 23%, against a bar of 9% and 39% for predicting no change", "least_change_taken_as_resolved": "26%"}, "mean bond length": {"bar": "missed, with an error in a change of 2.7% among films, against a bar of 2% and 22% for predicting no change", "least_change_taken_as_resolved": "4%"}, "mean coordination number": {"bar": "missed, with an error in a change of 13% (15% among films), against a bar of 10% and 69% for predicting no change", "least_change_taken_as_resolved": "17%"}}}, "atoms_in_the_cell": {"Ca": 14, "N": 32, "O": 22, "Si": 28}, "density_g_per_cm3": 2.915, "youngs_modulus_gpa": 119.731, "mean_coordination": 4.69, "mean_bond_length_angstrom": 2.041, "formation_energy_ev_per_atom": -1.996, "bulk_modulus_gpa": 77.648, "shear_modulus_gpa": 48.162, "failures": [], "structure_from_the_learned_potential": {"cubic_cell_side_angstrom": 10.722, "positions_angstrom": {"Ca": [[10.263, 0.125, 8.792], [2.868, 10.662, 4.703], [6.677, 10.479, 7.3], [9.121, 3.145, 6.932], [0.635, 6.955, 4.478], [0.98, 3.023, 4.212], [4.047, 1.879, 9.655], [8.477, 2.491, 2.07], [5.815, 7.177, 1.838], [3.292, 4.615, 7.759], [5.6, 0.515, 1.874], [5.817, 5.892, 5.742], [9.692, 0.285, 4.905], [2.472, 6.341, 0.16]], "N": [[0.058, 2.264, 1.681], [4.814, 6.532, 7.812], [8.463, 8.07, 2.049], [7.049, 6.464, 9.712], [9.746, 5.003, 8.345], [5.982, 10.435, 5.076], [1.793, 8.736, 3.602], [8.242, 7.619, 7.599], [1.85, 4.354, 2.516], [9.363, 5.929, 0.385], [4.508, 9.252, 3.088], [6.157, 2.511, 0.181], [4.641, 4.774, 10.044], [9.507, 3.452, 4.565], [3.514, 6.626, 2.407], [3.87, 9.129, 8.295], [8.972, 6.101, 3.459], [4.632, 3.929, 2.106], [4.096, 4.728, 4.429], [2.295, 8.736, 1.09], [8.891, 9.059, 10.14], [10.516, 10.016, 1.738], [8.559, 3.716, 10.402], [10.519, 7.149, 6.717], [0.849, 4.305, 10.558], [4.657, 7.536, 10.458], [8.08, 1.03, 9.235], [6.532, 9.29, 9.334], [4.37, 10.405, 0.029], [7.711, 10.674, 1.105], [9.248, 8.59, 4.796], [6.593, 7.657, 4.124]], "O": [[4.653, 8.284, 5.744], [5.166, 3.855, 6.694], [1.76, 6.227, 8.692], [2.135, 0.089, 7.095], [0.287, 7.224, 2.017], [0.139, 1.725, 7.065], [1.075, 8.807, 8.356], [2.411, 2.101, 5.606], [7.053, 1.948, 6.109], [5.496, 2.117, 3.894], [6.746, 5.043, 1.169], [2.43, 2.552, 8.249], [7.92, 1.091, 3.741], [7.114, 3.278, 8.286], [5.254, 1.406, 7.897], [1.974, 10.673, 9.735], [2.234, 0.67, 1.505], [6.864, 4.368, 4.051], [9.287, 10.018, 6.985], [2.443, 7.486, 6.567], [8.319, 5.423, 6.033], [0.863, 0.76, 3.761]], "Si": [[8.216, 7.737, 3.782], [3.198, 8.248, 2.667], [4.852, 9.06, 9.798], [1.776, 1.76, 7.027], [7.655, 10.404, 10.146], [0.682, 0.79, 2.146], [8.917, 9.475, 1.186], [3.993, 7.815, 7.153], [7.452, 2.541, 9.75], [2.35, 9.834, 8.362], [5.457, 4.021, 0.626], [3.41, 5.011, 2.879], [9.307, 8.482, 6.479], [7.834, 5.306, 10.696], [9.179, 6.14, 7.314], [2.759, 10.232, 0.458], [0.972, 3.624, 1.315], [5.523, 8.936, 4.449], [10.052, 4.656, 9.966], [5.296, 3.772, 3.718], [5.251, 6.287, 9.456], [5.999, 2.66, 7.243], [8.506, 4.735, 4.445], [0.92, 8.755, 2.139], [9.465, 6.669, 1.873], [1.216, 7.298, 7.676], [7.754, 7.99, 9.227], [6.628, 1.18, 4.677]]}}, "structure_relaxed_by_dft": {"cubic_cell_side_angstrom": 10.695, "positions_angstrom": {"Ca": [[10.251, 0.134, 8.764], [2.901, 0.016, 4.666], [6.643, 10.469, 7.313], [9.072, 3.12, 6.917], [0.679, 6.972, 4.486], [0.967, 3.043, 4.181], [3.996, 1.927, 9.675], [8.433, 2.482, 2.065], [5.823, 7.181, 1.824], [3.279, 4.61, 7.698], [5.619, 0.515, 1.873], [5.815, 5.889, 5.722], [9.637, 0.332, 4.887], [2.478, 6.307, 0.174]], "N": [[0.045, 2.274, 1.693], [4.809, 6.504, 7.792], [8.465, 8.034, 2.034], [7.039, 6.445, 9.71], [9.712, 4.968, 8.305], [5.919, 10.385, 5.119], [1.82, 8.738, 3.599], [8.198, 7.588, 7.564], [1.839, 4.376, 2.46], [9.379, 5.901, 0.377], [4.544, 9.23, 3.044], [6.162, 2.493, 0.219], [4.64, 4.748, 10.036], [9.44, 3.371, 4.534], [3.538, 6.621, 2.398], [3.871, 9.109, 8.251], [8.952, 6.051, 3.444], [4.612, 3.915, 2.126], [4.028, 4.726, 4.44], [2.298, 8.716, 1.078], [8.882, 9.029, 10.101], [10.502, 9.998, 1.734], [8.557, 3.694, 10.382], [10.486, 7.128, 6.708], [0.874, 4.235, 10.473], [4.637, 7.518, 10.429], [8.057, 1.026, 9.193], [6.519, 9.257, 9.316], [4.373, 10.389, 0.027], [7.717, 10.645, 1.098], [9.256, 8.567, 4.771], [6.598, 7.63, 4.117]], "O": [[4.625, 8.197, 5.689], [5.155, 3.846, 6.644], [1.745, 6.223, 8.691], [2.139, 0.116, 7.051], [0.31, 7.206, 2.048], [0.129, 1.73, 7.06], [1.073, 8.81, 8.319], [2.395, 2.155, 5.586], [7.018, 1.918, 6.112], [5.404, 2.092, 3.938], [6.747, 5.02, 1.184], [2.427, 2.571, 8.228], [7.814, 1.058, 3.701], [7.077, 3.277, 8.282], [5.212, 1.418, 7.923], [1.982, 10.669, 9.699], [2.235, 0.688, 1.499], [6.811, 4.338, 4.064], [9.258, 10.0, 6.965], [2.429, 7.451, 6.552], [8.294, 5.39, 5.999], [0.862, 0.774, 3.761]], "Si": [[8.22, 7.704, 3.767], [3.214, 8.241, 2.657], [4.841, 9.04, 9.768], [1.767, 1.779, 7.005], [7.645, 10.373, 10.114], [0.677, 0.799, 2.143], [8.916, 9.438, 1.169], [3.984, 7.783, 7.125], [7.437, 2.529, 9.737], [2.36, 9.831, 8.319], [5.452, 4.003, 0.656], [3.391, 5.014, 2.871], [9.274, 8.461, 6.457], [7.836, 5.283, 10.678], [9.143, 6.113, 7.285], [2.762, 10.215, 0.454], [0.967, 3.612, 1.282], [5.512, 8.895, 4.44], [10.049, 4.628, 9.92], [5.235, 3.75, 3.755], [5.242, 6.265, 9.44], [5.969, 2.656, 7.239], [8.466, 4.687, 4.422], [0.936, 8.744, 2.142], [9.466, 6.632, 1.871], [1.199, 7.288, 7.664], [7.739, 7.961, 9.2], [6.556, 1.154, 4.686]]}}, "run_times": ["melt and quench on the learned potential PET-MAD-S 1.6 (with VASP's single points, to correct its pressure), 6 runs (96 to 103 atoms): 2,657 to 6,745 s each on 4 vCPUs (AMD EPYC, Intel Xeon).", "r²SCAN+rVV10 relaxation in VASP, 6 runs (96 to 103 atoms): 346 to 2,008 s each on 16 vCPUs (AMD EPYC, Intel Xeon).", "r²SCAN response to a field in VASP, 4 runs (101 to 103 atoms): 794 to 1,054 s each on 16 vCPUs (Intel Xeon).", "r²SCAN+rVV10 force constants in VASP, 4 runs (101 to 103 atoms): 398 to 1,311 s each on 16 vCPUs (AMD EPYC, Intel Xeon).", "r²SCAN+rVV10 elastic constants in VASP, 6 runs (96 to 103 atoms): 617 to 1,180 s each on 16 vCPUs (AMD EPYC, Intel Xeon).", "HSE06 levels in VASP, 4 runs (101 to 103 atoms): 101 to 228 s each on 16 vCPUs (AMD EPYC, Intel Xeon).", "r²SCAN optical spectrum in VASP, 4 runs (101 to 103 atoms): 395 to 760 s each on 16 vCPUs (AMD EPYC, Intel Xeon)."]}